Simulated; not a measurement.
{"formula": "Lu2Cu(SO4)2(TeO3)2", "space_group": "P-1", "property": "surface energy and band edges", "of": {"face": "(0 1 0)", "termination": "O, with 2 O at 0.74 Å beneath it as cut"}, "method": {"name": "r²SCAN on a slab, with HSE06 for the band edges that are marked so", "program": "dft", "known_error": "Magnets with a gap are untested, and on ten faces of other crystals ionisation energies were on average 0.8 eV too low in r²SCAN and 0.4 eV off in HSE06, and up to 1.7 and 1.1 too low."}, "notes": ["The slab was started in the crystal's magnetic order, and no other was tried at the face.", "The band edges are the crystal's own, and leave out the face's states in the gap.", "The moments are sizes, for each element's outermost atoms, however deep those lie. Each is within a sphere whose radius is about 0.4 of its atom's shortest bond, so a change in that bond at the face changes the value by that alone.", "The cut breaks 4.8 Lu–O (2.23 Å) bonds per nm², for the two new faces together.", "The slab's atoms weren't shaken in DFT, so any distortion that orders the orbitals at the face may have been missed. In our tests with a U on six faces whose ions have a choice of orbitals, shaking lowered two surface energies, by 12 and 23%.", "The slab is bare and stoichiometric. A learned potential (PET-OMat) chose its cut and starting positions, from which r²SCAN relaxed it, with its middle held. A reconstruction may have been missed.", "The values leave out spin–orbit coupling.", "The remaining notes are on the crystal's structure and ground state.", "r²SCAN can choose the wrong magnetic order, or give one to a crystal that really has none."], "caution": "The crystal's structure or ground state is in some doubt; see the notes after the results.", "values": {"surface_energy_J_per_m2": 0.4, "ionisation_energy_eV": 6.54, "electron_affinity_eV": 4.83, "ionisation_energy_hse06_eV": 8.01, "electron_affinity_hse06_eV": 3.63, "gap_at_face_eV": 1.56, "empty_surface_states_below_conduction_bottom_eV": 0.14, "tensile_surface_stress_averaged_over_directions_N_per_m": 0.7, "outer_atoms_move_out_from_slab_middle_A": {"O": -0.02}, "moment_within_spheres_of_topmost_atoms_μB": {"Cu": 0.69}, "their_moment_within_spheres_in_the_crystal_μB": {"Cu": 0.69}}, "structure": {"cell": {"a": 5.331, "b": 8.102, "c": 8.128, "alpha": 114.96, "beta": 105.7, "gamma": 96.92}, "sites": [["Lu", "2i", 0.3269, 0.2666, 0.4659], ["Cu", "1a", 0, 0, 0], ["Te", "2i", 0.3738, 0.7365, 0.859], ["S", "2i", 0.0924, 0.7719, 0.2717], ["O", "2i", 0.0348, 0.2549, 0.9246], ["O", "2i", 0.0584, 0.8061, 0.773], ["O", "2i", 0.1079, 0.321, 0.6759], ["O", "2i", 0.1992, 0.9745, 0.416], ["O", "2i", 0.3213, 0.6844, 0.2818], ["O", "2i", 0.3724, 0.5773, 0.6103], ["O", "2i", 0.3851, 0.0742, 0.1499]], "relaxed_in": "r²SCAN", "starting_structure": "a measured one from the Crystallography Open Database", "slab": {"atoms": 126, "thickness_A": 21.2, "surface_cell": {"a": 8.13, "b": 10.66, "gamma": 105.7}}}, "ground_state": {"method": "r²SCAN", "program": "dft", "energy_above_hull_meV_per_atom": 0, "magnetic_order": "antiferromagnetic"}, "notes_on_the_results": {"notes": ["The remaining notes are on the crystal's structure and ground state.", "Without a U, the gap in r²SCAN of a compound with moments on an open d shell can be several times too narrow."]}, "run_times": {"this_property": ["The learned potential PET-OMat, first guess at the structure, which DFT may not use (42 atoms): 18 s on 4 vCPUs (AMD EPYC).", "The learned potential PET-OMat, screening and relaxations of candidate slabs, 4 runs: from 4.3 min (at most 96 atoms, 1 face) to 21 min (at most 200 atoms, 8 faces) on 16 vCPUs (AMD EPYC), summing to 40 min.", "r²SCAN relaxation in a fixed cell, 6 runs (spin-polarised, cell with vacuum): from 2.0 min (84 atoms, 4 k-points, 9 steps) to 8.4 min (126 atoms, 9 k-points, 9 steps) on 16 vCPUs (AMD EPYC), summing to 20 min.", "r²SCAN single point, 12 runs (spin-polarised): from 17 s (42 atoms, 24 k-points) to 7.4 min (126 atoms, 12 k-points, cell with vacuum) on 16 vCPUs (AMD EPYC), summing to 21 min.", "r²SCAN single point with band energies, 4 runs (spin-polarised): from 18 s (42 atoms, 18 k-points, bands at 1 k-point) to 11 min (126 atoms, 12 k-points, bands at 17 k-points, cell with vacuum) on 16 vCPUs (AMD EPYC), summing to 21 min.", "HSE06 single point with band energies (42 atoms, 18 k-points, bands at 2 k-points, spin-polarised): 58 s on 32 vCPUs (AMD EPYC).", "HSE06 single point, 3 runs (84 atoms, 4 k-points, spin-polarised, cell with vacuum): 5.9 to 7.7 min each on 16 vCPUs (AMD EPYC), summing to 20 min.", "Together these used 33 vCPU-hours.", "These runs were for 3 cuts of its faces together."]}}